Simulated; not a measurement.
{"formula": "CaY3Mg4", "space_group": "P4/mmm", "property": "magnetic ordering temperature, exchange couplings and magnons", "method": {"name": "r²SCAN linear response, with a classical Monte Carlo", "program": "The DFT code and UppASD 6.0.2"}, "notes": ["The spins are turned slightly, with all the electrons free to relax, and the energy is mapped on E = −Σ J e·e over pairs of unit vectors, so a positive J favours parallel spins.", "The Curie–Weiss temperature is much rougher than an ordering temperature, and can have the wrong sign where couplings compete.", "A coupling's neighbours are the number of such pairs that an atom of its first site has, on average.", "An element's sites are numbered as they come in the structure."], "caution": "Some of these results are doubtful; see the notes after them.", "structure": {"cell": {"a": 5.437, "c": 7.717}, "sites": [["Ca", "1a", 0, 0, 0], ["Y", "1b", 0, 0, 0.5], ["Y", "1c", 0.5, 0.5, 0], ["Y", "1d", 0.5, 0.5, 0.5], ["Mg", "4i", 0, 0.5, 0.2555]], "relaxed_in": "r²SCAN", "starting_structure": "a calculated one from the Alexandria database"}, "values": {"curie_temperature_K": 38, "mean_field_temperature_K": 45, "curie_weiss_temperature_K": 20, "model_keeps_the_order": true, "magnon_bandwidth_meV": 148, "mean_spins_with_what_they_induce_μB": {"Y1": 0.33, "Y2": 0.15, "Y3": 0.18}, "chief_couplings": [{"pair": "Y1–Y3", "distance_Å": 3.84, "neighbours": 4, "spins": "parallel", "J_meV": 1.44}, {"pair": "Y1–Y3", "distance_Å": 8.6, "neighbours": 8, "spins": "parallel", "J_meV": 0.14}, {"pair": "Y2–Y3", "distance_Å": 3.86, "neighbours": 2, "spins": "opposed", "J_meV": 0.07}, {"pair": "Y2–Y3", "distance_Å": 6.67, "neighbours": 8, "spins": "opposed", "J_meV": 0.21}, {"pair": "Y1–Y1", "distance_Å": 5.44, "neighbours": 4, "spins": "parallel", "J_meV": 0.35}, {"pair": "Y1–Y1", "distance_Å": 7.72, "neighbours": 2, "spins": "parallel", "J_meV": -0.38}, {"pair": "Y2–Y2", "distance_Å": 5.44, "neighbours": 4, "spins": "parallel", "J_meV": -0.22}, {"pair": "Y1–Y2", "distance_Å": 5.45, "neighbours": 8, "spins": "opposed", "J_meV": -0.59}]}, "ground_state": {"method": "r²SCAN", "program": "dft", "energy_above_hull_meV_per_atom": 12, "magnetic_order": "ferromagnetic", "kind_of_order_is_decided_in_this_method": false}, "notes_on_the_results": {"notes": ["No d or f shell in it has a moment of over 0.25 μB, so the model takes the atoms with the largest moments for its spins. Such moments needn't act as rigid spins, so its temperatures may be far off.", "In this calculation it is a metal.", "All of one atom's couplings add up to: Y1 +17.6, Y2 +4.22, Y3 +7.05 meV. In such a sum each counts as positive where it favours this order. The model fades them out between 12 and 24 Å, and each sum is of the faded ones, though the chief couplings are given whole. Couplings that aren't listed change these sums markedly. In the model, parallel spins lie 3.3 meV per spin above this order, with the structure held.", "In the model this order is stable against every small turn, so no spiral, canting or other order lies lower.", "Moments this small change their size as they turn, which the model leaves out, so the temperatures may be wrong by a factor of two or more. In a ferrimagnet the Curie–Weiss temperature describes only the susceptibility far above the transition, and says little about the transition itself.", "The magnons are from linear spin-wave theory without anisotropy, and the stiffness D of ħω = Dq² is 1410 meV Å², the geometric mean of three principal values that run from 590 to 2200. That is an exchange stiffness A of 0.88 pJ/m. But the long waves depend too much on distant couplings for that to be given as a value. The higher magnons would be broadened by the electrons' spin flips. The model holds these small moments at a fixed size, so its magnons may be far off.", "The response is on a k-mesh of 567 points, with a smearing of 0.1 eV.", "A metal's distant couplings converge slowly. In our test on 142 metals of up to 16 atoms, by the force theorem, a k-mesh 1.5 times as fine, with the couplings faded out by 36 Å, changed the mean-field temperature by a median 1%. It changed those stiffnesses and magnon speeds that we would give as values by a median 3%, and one in ten by over 14%, and it reversed the order's stability against small turns in 9 of the metals.", "The remaining notes are on the crystal's structure and ground state.", "The magnetic order is undecided, since a rougher run with opposed spins, which are slight within the atomic spheres, ended near or below parallel spins and wasn't followed up. DFT often gives a metal weak moments that the real one lacks, so this one's may not be real."]}, "run_times": {"this_property": ["r²SCAN single point (8 atoms, 64 k-points, spin-polarised, light settings): 10 s on 4 vCPUs (AMD EPYC).", "r²SCAN single point with exchange couplings (8 atoms, 567 k-points, spin-polarised): 7.3 min on 8 vCPUs (Intel Xeon).", "UppASD, classical Heisenberg Monte Carlo temperature scan with the model's ground state and spin waves (3 spins and 1,149 couplings per cell, supercells of some thousands of spins): 5.5 min on 2 vCPUs (AMD EPYC).", "Together these used 70 vCPU-minutes."]}}